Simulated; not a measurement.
{"formula": "InAsS3", "space_group": "Pnma", "property": "point defect", "of": {"defect": "Sn on In's site"}, "method": {"name": "r²SCAN+rVV10 supercell at one k-point, searched from several starting structures in PBEsol, corrected for its size, and set against HSE06's band edges", "program": "VASP 6.6.1, with our DFT code for the band edges and the permittivity, and pydefect 0.10.1 for the correction"}, "notes": ["Charges from +1 to −1 were calculated, in a supercell of 60 atoms whose images lie 9.5 Å apart. There, at one mean-value k-point, away from Γ, VASP relaxed eleven defect structures with PBEsol, and then, with r²SCAN+rVV10, the best at each charge that the defect held. A relaxation stops, often at its first step in the second functional, once it is predicted to gain under 4 meV more in the first or 8 meV in the second, and that gain is counted. One that runs out of steps may have up to 50 meV left. The size correction (after Kumagai and Oba) uses a static permittivity of 12 to 30 by axis.", "Only the nearest neighbours are listed, so longer bonds may be left out.", "The remaining notes are on the crystal's structure and ground state.", "The gap in r²SCAN+rVV10 is typically 20 to 30% too narrow, by our tests."], "caution": "Some of these results are doubtful; see the notes after them.", "structure": {"cell": {"a": 9.501, "b": 3.68, "c": 13.216}, "sites": [["In", "4c", 0.1467, 0.25, 0.0414], ["As", "4c", 0.0479, 0.25, 0.634], ["S", "4c", 0.0011, 0.25, 0.8794], ["S", "4c", 0.1583, 0.25, 0.4807], ["S", "4c", 0.3162, 0.25, 0.2001]], "relaxed_in": "r²SCAN+rVV10", "starting_structure": "a guess, made by putting other elements into another crystal's structure, and relaxing or resizing it with learned potentials"}, "values": {"host_band_gap_eV": 1.66, "stable_charges": [1, 0], "transition_levels": [{"charges": "+1/0", "above_valence_band_eV": 1.64, "below_conduction_band_eV": 0.02, "kind": "shallow donor"}], "formation_energy_with_fermi_level_at_valence_band_top_eV": {"+1": -1.14, "0": 0.5}, "formation_energy_with_fermi_level_in_mid_gap_eV": -0.31, "growth_for_these_energies": {"favours_the_defect": "most", "chemical_potentials_from_elements_at_0_K_eV": {"Sn": -1.15, "In": -1.62}, "in_equilibrium_with": ["the phases into which the crystal would decompose, in its place", "solid As₂S₃ from the Materials Project", "solid In₂S₃ from the Materials Project", "solid As₄S₄ from the Materials Project", "solid SnS₂ from the Materials Project"]}}, "ground_state": {"method": "r²SCAN+rVV10", "program": "our DFT code", "energy_above_hull_meV_per_atom": 43, "magnetic_order": "none"}, "notes_on_the_results": {"notes": ["Aligned by the mean electrostatic potential, HSE06's valence-band top lies 0.32 eV below r²SCAN+rVV10's, and its conduction-band bottom 0.24 eV above r²SCAN+rVV10's, whose gap is 1.10 eV with the supercell's settings. Unless it is said below, a deep level stays put while those edges move, so its depth changes by that edge's shift.", "The level (+1/0) is shallow: no deeper state of its electron was found by a search that began in PBEsol, and a hydrogen-like model with a calculated band mass of 0.42 free-electron masses binds it by roughly 0.019 eV.", "At a charge of +1, it has 6 S at 2.50 to 2.69 Å, where In had 6 S at 2.54 to 2.73 Å.", "These energies put the crystal 43 meV per atom above its competing phases of other formulas, so it is taken as level with them, which narrows the chemical potentials' range or fixes them.", "With the Fermi level at the valence-band top, the formation energy is 2.50 eV at a charge of −1. By these runs that charge is never stable, and in a larger cell the defect may not keep it.", "With the Fermi level less than 1.14 eV above the valence-band top its energy is below zero, so it would form until it had pushed the Fermi level back.", "The remaining notes are on the crystal's structure and ground state.", "An estimate puts this formula's other structure higher. It rests on a stored DFT result in our DFT code's r²SCAN, shifted by a fit to the scale of our DFT code's r²SCAN+rVV10. Only the shift depends on a structure that a learned potential relaxed."], "on_the_method": {"known_error": "Twenty donors' levels were 0.15 eV from measured ones on average, but the seven deeper than 0.1 eV were 0.4 off and the worst 1.4; formation energies were 0.5 eV off for Schottky and Frenkel pairs, nearly all in halides, and a like calculation of neutral oxygen vacancies was 0.8 eV off."}}, "run_times": {"this_property": ["Our DFT code, r²SCAN single point, 2 runs (20 atoms): 17 s (20 k-points) and 25 s (84 k-points) on 4 vCPUs (AMD EPYC).", "Our DFT code, r²SCAN single point with band energies (20 atoms, 20 k-points, bands at 68 k-points): 10 s on 16 vCPUs (AMD EPYC).", "Our DFT code, r²SCAN single point with band energies, 3 runs (20 atoms, 20 k-points): from 14 s (bands at 7 k-points) to 28 s (bands at 18 k-points) on 4 vCPUs (AMD EPYC), summing to 58 s.", "Our DFT code, HSE06 single point with band energies (20 atoms, 32 k-points, bands at 3 k-points): 3.2 min on 32 vCPUs (Intel Xeon).", "Our DFT code, r²SCAN single point with band energies (20 atoms, 48 k-points, bands at 4 k-points): 23 s on 4 vCPUs (Intel Xeon).", "Our DFT code, r²SCAN DFPT Γ-point phonons, permittivity and Born charges with their ground state (20 atoms, 60 k-points, further k-points of its own for the field's response): 4.6 min on 16 vCPUs (Intel Xeon).", "pydefect, finite-size charge corrections, 10 runs: 2 to 4 s each on 4 vCPUs, summing to 25 s.", "Its runs, timed or not, include those on the perfect crystal, and any on an element, but not those behind its hull of competing phases."]}}